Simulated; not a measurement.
{"title": "Infrared bands before and after a step. First ligand exchange, on hydroxylated α-Al₂O₃(0001), with 15.3 bridging OH per nm²: Si(nPr)Cl₃ binds at O–H and loses Cl as HCl", "sort": "first ligand exchange", "process": "Steps of this sort occur in an inhibitor's adsorption for area-selective deposition. These molecules and this surface are one of many combinations that were calculated for comparison, and need not be a working process.", "equation": "O–H* + Si(nPr)Cl₃ → O–Si(nPr)Cl₂* + HCl", "notation": "A star marks what is bound to the surface. nPr is propyl.", "surface": "hydroxylated α-Al₂O₃(0001), with 15.3 bridging OH per nm²", "molecules": ["Si(nPr)Cl₃, trichloro(propyl)silane", "HCl, hydrogen chloride"], "series": [{"series": "on several surfaces: Si(nPr)Cl₃ binds at X–H and loses Cl as HCl", "what_changes": "the surface", "here": "hydroxylated α-Al₂O₃(0001), with 15.3 bridging OH per nm²"}, {"series": "on hydroxylated α-Al₂O₃(0001), with 15.3 bridging OH per nm²: Si(nPr)L₃ binds at O–H and loses L as HL", "what_changes": "the ligand L", "here": "Cl"}, {"series": "on hydroxylated α-Al₂O₃(0001), with 15.3 bridging OH per nm²: a precursor of Si binds at O–H and loses Cl as HCl", "what_changes": "the rest of the precursor", "here": "Si(nPr)Cl₃"}], "method": {"structures": "The slab was cut from the bulk crystal, with 4 Al–O₃–Al layers, of which the lowest is held. Each outer Al was replaced by three H. Its back is bare and relaxed. The cell has r²SCAN+rVV10's own lattice constants. A learned potential (or in a few steps a rule) proposed the step's product, and r²SCAN+rVV10 in our DFT code relaxed it and the surface before the step. Lower forms may exist. The periodic cell is 12.58 by 12.58 Å at 120°, with about 10 Å of vacuum along z. For this record each method relaxed all but the 35 held atoms again, in that same cell, by our quasi-Newton optimiser on VASP's forces, to 0.015 eV/Å unless a doubt says otherwise.", "dft": "Plane-wave PAW DFT in VASP 6.6.1, with a cutoff of 520 eV, the Γ point alone, Gaussian smearing of 0.01 eV, a dipole correction, and no spin unless a note says so. A value is r²SCAN+rVV10's unless it names another method.", "vibrations": "Each method's force constants are from central differences of its forces, at ±0.03 Å, or ±0.015 Å for an H on C, N, O, F or another H. Only the atoms whose positions are listed move: the added and the reacting groups, some other groups whose bond to H the step stretches, shortens or turns, and some of the atoms that hold them. The others are held in place, and atoms that a translation of the slab relates share their constants.", "bands": "A band gathers nearby modes with one assignment, and gives their summed intensity and their mean wavenumber, weighted by the intensities of r²SCAN+rVV10's modes. Another method's modes, and those with every moving H replaced by D, are matched by overlap, and left out where that is poor. Modes under 300 cm⁻¹ aren't given, nor the slab's own, nor most that are dark because like groups move out of phase. A band's coupling is the kinetic energy that the held neighbours would have as free masses, as a share of its own. It's stated from 4%, where the band is less sure, and the band is left out from 8%, or from 30% for a ligand's own motion. Some that are given still lie among the slab's own phonons, and would mix with them.", "assignments": "Our code makes the assignments, by each bond's share of the potential energy and the bends' kinetic energies. Shares are rough for bends, and for bonds in a ring or a bridge, so a name with a share under half is unsure too. “On” lists a group's bonded neighbours, and a dash says nothing of a bond's order. Symmetric and antisymmetric compare a bridge's bonds to like atoms, and otherwise the like bonds of the atom that is named first. A skeletal bend changes the directions of the named atom's bonds to heavy atoms. Its share is scaled down above 1100 cm⁻¹, where such motion is mostly recoil. A group is called hydrogen-bonded if its H points towards a C, N, O or F within 2.2 Å, and weakly so within 2.6 Å. Those limits are 2.3 and 2.9 Å for a heavier chalcogen or halogen, and 1.8 and 2.05 Å for a hydride. A force constant is the Cartesian one between the bond's two atoms, along the bond, and not a valence one.", "intensities": "An intensity is the usual double-harmonic one, per mole of cells, for only the named directions of the field. The normal one is from the slope of the whole cell's dipole, so it includes the slab's screening, and is that for a field in the vacuum. That slope is found from the forces in fields of ±0.1 V/Å in PBEsol, and otherwise from the displacements. The in-plane one sums both directions, from PBEsol's Born charges by perturbation theory, with no dipole correction. These are rough on so few k-points, and what their sum misses zero by is taken off the slab's own heavy atoms. ", "anharmonicity": "“With anharmonicity” is an estimate for stretches of H, which takes each bond as a Morse oscillator whose exponent is from DFT's forces at ±0.06 Å, with one exponent for all of a carbon's H. It's rough for hydrogen-bonded groups."}, "known_errors": ["Against 27 measured bands of groups on oxides and nitrides, mostly as powders or films, r²SCAN+rVV10's wavenumbers (with anharmonicity for stretches of H, and otherwise harmonic) are a median 1.5% off, or 27 cm⁻¹, with 11 too high. 25 are within 6%, and the worst is 9% off. Of 24 differences of 20 cm⁻¹ or more between like bands, 19 have the right sign, and their median error is 60%. 2 more measured bands couldn't be matched with a calculated one. 1 hadn't finished, and couldn't turn the verdict. That missed our marks, which were a median of 2.5%, nine in ten within 6%, four signs in five, and differences to 50%.", "Intensities weren't checked on surfaces. In 21 measured bands of 8 small gases, r²SCAN+rVV10's are a median 18% off, and lie between 0.7 and 1.6 times the measured ones, which are themselves unsure by 10 to 20%.", "The former's intensities of over 10 km/mol changed by a median of under 1% (at most 87%).", "The former's intensities of over 10 km/mol changed by a median 3% (at most 25%).", "Wavenumbers are unscaled, and are for this one structure at rest, with its periodic images moving in phase. Overtones, Fermi resonances, line widths, temperature, other conformers and sites, and coupling to groups that are held are all left out."], "before_the_step": {"moving_atoms": "H₅O₅", "modes_given": "11 of 30", "bands": [{"assignment": "O–H stretch of OH on two Al", "at": "O121 O122 O124", "modes": 3, "harmonic_per_cm": {"r²SCAN+rVV10": 3865, "rev-vdW-DF2": 3732, "PBEsol": 3757}, "with_anharmonicity_per_cm": 3678, "harmonic_with_D_per_cm": 2813, "bond_Å": {"r²SCAN+rVV10": 0.957, "rev-vdW-DF2": 0.968, "PBEsol": 0.968}, "force_constant_eV_per_Å2": 51.1}, {"assignment": "O–H stretch of OH on two Al", "at": "O114", "modes": 1, "harmonic_per_cm": {"r²SCAN+rVV10": 3806, "rev-vdW-DF2": 3672, "PBEsol": 3674}, "with_anharmonicity_per_cm": 3619, "harmonic_with_D_per_cm": 2769, "bond_Å": {"r²SCAN+rVV10": 0.961, "rev-vdW-DF2": 0.972, "PBEsol": 0.973}, "force_constant_eV_per_Å2": 49.2}, {"assignment": "O–H stretch of hydrogen-bonded OH on two Al", "at": "O132", "modes": 1, "harmonic_per_cm": {"r²SCAN+rVV10": 3584, "rev-vdW-DF2": 3429, "PBEsol": 3403}, "with_anharmonicity_per_cm": 3376, "harmonic_with_D_per_cm": 2609, "normal_intensity_km_per_mol": {"r²SCAN+rVV10": 0.3, "rev-vdW-DF2": 0.2, "PBEsol": 0.2}, "bond_Å": {"r²SCAN+rVV10": 0.973, "rev-vdW-DF2": 0.986, "PBEsol": 0.989}, "force_constant_eV_per_Å2": 43.7, "hydrogen_bond": "2.08 Å from H to O"}, {"assignment": "bend of OH on two Al", "at": "O114 O132", "modes": 3, "harmonic_per_cm": {"r²SCAN+rVV10": 923, "rev-vdW-DF2": 909, "PBEsol": 899}, "range_per_cm": [910, 951], "by_field_per_cm": {"normal": 944, "in_plane": 922}, "harmonic_with_D_per_cm": 692}, {"assignment": "bend of OH on two Al", "at": "O122 O124", "coupling_percent": 8, "modes": 2, "harmonic_per_cm": {"r²SCAN+rVV10": 807, "rev-vdW-DF2": 791, "PBEsol": 778}, "range_per_cm": [806, 817], "harmonic_with_D_per_cm": 636}, {"assignment": "bend of OH on two Al", "at": "O114 O121 O124", "coupling_percent": 6, "modes": 1, "harmonic_per_cm": {"r²SCAN+rVV10": 761, "rev-vdW-DF2": 747, "PBEsol": 736}, "harmonic_with_D_per_cm": 606, "normal_intensity_km_per_mol": {"r²SCAN+rVV10": 3.8, "rev-vdW-DF2": 4.9, "PBEsol": 7.6}, "in_plane_intensity_km_per_mol": {"PBEsol": 580}}], "strongest_left_out_for_their_coupling": ["Al–O stretch of OH on two Al", "bend of OH on two Al", "skeletal bend at OH on two Al"], "positions_Å": "O114 1.55 6.67 11.35; O121 0.62 4.21 11.31; O122 -0.28 8.88 11.31; O124 4.21 7.32 11.31; O132 -0.42 1.54 11.37; H135 1.95 6.38 12.18; H141 0.79 4.47 12.22; H142 -0.11 9.14 12.22; H144 4.38 7.58 12.22; H148 0.33 2.16 11.39"}, "after_the_step": {"moving_atoms": "Al₂SiC₃H₁₁O₅Cl₂", "modes_given": "35 of 72", "bands": [{"assignment": "O–H stretch of hydrogen-bonded OH on two Al", "at": "O121 O122 O124", "modes": 3, "harmonic_per_cm": {"r²SCAN+rVV10": 3751, "rev-vdW-DF2": 3600, "PBEsol": 3562}, "range_per_cm": [3743, 3781], "by_field_per_cm": {"normal": 3769, "in_plane": 3748}, "with_anharmonicity_per_cm": 3543, "harmonic_with_D_per_cm": 2730, "bond_Å": {"r²SCAN+rVV10": 0.961, "rev-vdW-DF2": 0.973, "PBEsol": 0.976}, "force_constant_eV_per_Å2": 48.0, "hydrogen_bond": "2.14 Å from H to Cl or O"}, {"assignment": "O–H stretch of hydrogen-bonded OH on two Al", "at": "O121 O132", "modes": 1, "harmonic_per_cm": {"r²SCAN+rVV10": 3684, "rev-vdW-DF2": 3529, "PBEsol": 3482}, "with_anharmonicity_per_cm": 3477, "harmonic_with_D_per_cm": 2682, "normal_intensity_km_per_mol": {"r²SCAN+rVV10": 0.0, "rev-vdW-DF2": 0.0, "PBEsol": 0.1}, "bond_Å": {"r²SCAN+rVV10": 0.965, "rev-vdW-DF2": 0.976, "PBEsol": 0.98}, "force_constant_eV_per_Å2": 46.6, "hydrogen_bond": "1.98 Å from H to O"}, {"assignment": "antisymmetric C–H stretch of CH₂ on two C", "at": "C157", "share_percent": 57, "mixed_with": "antisymmetric C–H stretch of CH₂ on C and Si (23%); antisymmetric C–H stretch of CH₃ on C (19%)", "modes": 1, "harmonic_per_cm": {"r²SCAN+rVV10": 3085, "rev-vdW-DF2": 3004, "PBEsol": 3019}, "with_anharmonicity_per_cm": 2957, "harmonic_with_D_per_cm": 2283, "normal_intensity_km_per_mol": {"r²SCAN+rVV10": 13, "rev-vdW-DF2": 11, "PBEsol": 4.6}, "in_plane_intensity_km_per_mol": {"PBEsol": 8.7}, "bond_Å": {"r²SCAN+rVV10": 1.094, "rev-vdW-DF2": 1.102, "PBEsol": 1.105}, "force_constant_eV_per_Å2": 29.5}, {"assignment": "antisymmetric C–H stretch of CH₂ on C and Si", "at": "C158", "share_percent": 61, "mixed_with": "antisymmetric C–H stretch of CH₃ on C (31%)", "modes": 1, "harmonic_per_cm": {"r²SCAN+rVV10": 3074, "rev-vdW-DF2": 2993, "PBEsol": 3015}, "with_anharmonicity_per_cm": 2945, "harmonic_with_D_per_cm": 2273, "normal_intensity_km_per_mol": {"r²SCAN+rVV10": 0.2, "rev-vdW-DF2": 0.2, "PBEsol": 1.6}, "in_plane_intensity_km_per_mol": {"PBEsol": 26}, "bond_Å": {"r²SCAN+rVV10": 1.095, "rev-vdW-DF2": 1.103, "PBEsol": 1.104}, "force_constant_eV_per_Å2": 29.5}, {"assignment": "antisymmetric C–H stretch of CH₃ on C", "at": "C156", "share_percent": 72, "mixed_with": "C–H stretch of CH₂ on two C (16%)", "modes": 2, "harmonic_per_cm": {"r²SCAN+rVV10": 3060, "rev-vdW-DF2": 2978, "PBEsol": 2996}, "range_per_cm": [3055, 3063], "by_field_per_cm": {"normal": 3055, "in_plane": 3063}, "with_anharmonicity_per_cm": 2931, "harmonic_with_D_per_cm": 2266, "normal_intensity_km_per_mol": {"r²SCAN+rVV10": 11, "rev-vdW-DF2": 11, "PBEsol": 10}, "in_plane_intensity_km_per_mol": {"PBEsol": 12}, "bond_Å": {"r²SCAN+rVV10": 1.096, "rev-vdW-DF2": 1.104, "PBEsol": 1.105}, "force_constant_eV_per_Å2": 29.1}, {"assignment": "symmetric C–H stretch of CH₂ on two C", "at": "C157", "modes": 1, "harmonic_per_cm": {"r²SCAN+rVV10": 3023, "rev-vdW-DF2": 2944, "PBEsol": 2958}, "with_anharmonicity_per_cm": 2895, "harmonic_with_D_per_cm": 2203, "normal_intensity_km_per_mol": {"r²SCAN+rVV10": 2.0, "rev-vdW-DF2": 1.3, "PBEsol": 0.5}, "in_plane_intensity_km_per_mol": {"PBEsol": 10}, "bond_Å": {"r²SCAN+rVV10": 1.095, "rev-vdW-DF2": 1.104, "PBEsol": 1.105}, "force_constant_eV_per_Å2": 29.2}, {"assignment": "symmetric C–H stretch of CH₂ on C and Si", "at": "C158", "modes": 1, "harmonic_per_cm": {"r²SCAN+rVV10": 3012, "rev-vdW-DF2": 2933, "PBEsol": 2949}, "with_anharmonicity_per_cm": 2883, "harmonic_with_D_per_cm": 2191, "normal_intensity_km_per_mol": {"r²SCAN+rVV10": 3.5, "rev-vdW-DF2": 3.2, "PBEsol": 3.8}, "in_plane_intensity_km_per_mol": {"PBEsol": 4.4}, "bond_Å": {"r²SCAN+rVV10": 1.097, "rev-vdW-DF2": 1.106, "PBEsol": 1.106}, "force_constant_eV_per_Å2": 29.1}, {"assignment": "symmetric C–H stretch of CH₃ on C", "at": "C156", "modes": 1, "harmonic_per_cm": {"r²SCAN+rVV10": 2985, "rev-vdW-DF2": 2915, "PBEsol": 2925}, "with_anharmonicity_per_cm": 2855, "harmonic_with_D_per_cm": 2145, "normal_intensity_km_per_mol": {"r²SCAN+rVV10": 1.7, "rev-vdW-DF2": 1.8, "PBEsol": 1.5}, "in_plane_intensity_km_per_mol": {"PBEsol": 26}, "bond_Å": {"r²SCAN+rVV10": 1.096, "rev-vdW-DF2": 1.105, "PBEsol": 1.106}, "force_constant_eV_per_Å2": 29.1}, {"assignment": "scissor of CH₂ on two C", "at": "C157", "share_percent": 50, "mixed_with": "antisymmetric deformation of CH₃ on C (46%)", "modes": 1, "harmonic_per_cm": {"r²SCAN+rVV10": 1499, "rev-vdW-DF2": 1457, "PBEsol": 1435}, "normal_intensity_km_per_mol": {"r²SCAN+rVV10": 0.0, "rev-vdW-DF2": 0.1, "PBEsol": 0.1}, "in_plane_intensity_km_per_mol": {"PBEsol": 7.7}}, {"assignment": "antisymmetric deformation of CH₃ on C", "at": "C156", "share_percent": 71, "mixed_with": "scissor of CH₂ on two C (24%)", "modes": 2, "harmonic_per_cm": {"r²SCAN+rVV10": 1486, "rev-vdW-DF2": 1445, "PBEsol": 1422}, "harmonic_with_D_per_cm": 1071, "normal_intensity_km_per_mol": {"r²SCAN+rVV10": 8.3, "rev-vdW-DF2": 7.8, "PBEsol": 8.6}, "in_plane_intensity_km_per_mol": {"PBEsol": 5.5}}, {"assignment": "scissor of CH₂ on C and Si", "at": "C158", "modes": 1, "harmonic_per_cm": {"r²SCAN+rVV10": 1439, "rev-vdW-DF2": 1397, "PBEsol": 1369}, "harmonic_with_D_per_cm": 1054, "normal_intensity_km_per_mol": {"r²SCAN+rVV10": 1.3, "rev-vdW-DF2": 1.2, "PBEsol": 1.4}, "in_plane_intensity_km_per_mol": {"PBEsol": 2.6}}, {"assignment": "umbrella of CH₃ on C", "at": "C156", "modes": 1, "harmonic_per_cm": {"r²SCAN+rVV10": 1392, "rev-vdW-DF2": 1357, "PBEsol": 1334}, "normal_intensity_km_per_mol": {"r²SCAN+rVV10": 0.1, "rev-vdW-DF2": 0.1, "PBEsol": 0.3}, "in_plane_intensity_km_per_mol": {"PBEsol": 3.9}}, {"assignment": "wag of CH₂ on two C", "at": "C157", "share_percent": 62, "modes": 1, "harmonic_per_cm": {"r²SCAN+rVV10": 1369, "rev-vdW-DF2": 1330, "PBEsol": 1310}, "normal_intensity_km_per_mol": {"r²SCAN+rVV10": 0.2, "rev-vdW-DF2": 0.1, "PBEsol": 0.2}, "in_plane_intensity_km_per_mol": {"PBEsol": 6.2}}, {"assignment": "twist of CH₂ on two C", "at": "C157", "share_percent": 59, "modes": 1, "harmonic_per_cm": {"r²SCAN+rVV10": 1328, "rev-vdW-DF2": 1285, "PBEsol": 1269}, "harmonic_with_D_per_cm": 975, "normal_intensity_km_per_mol": {"r²SCAN+rVV10": 0.0, "rev-vdW-DF2": 0.0, "PBEsol": 0.0}, "in_plane_intensity_km_per_mol": {"PBEsol": 1.8}}, {"assignment": "wag of CH₂ on C and Si", "at": "C158", "share_percent": 41, "mixed_with": "rock of CH₃ on C (22%); twist of CH₂ on C and Si (17%)", "modes": 2, "harmonic_per_cm": {"r²SCAN+rVV10": 1217, "rev-vdW-DF2": 1181, "PBEsol": 1163}, "range_per_cm": [1211, 1237], "by_field_per_cm": {"normal": 1211, "in_plane": 1219}, "harmonic_with_D_per_cm": 1009, "normal_intensity_km_per_mol": {"r²SCAN+rVV10": 5.4, "rev-vdW-DF2": 4.8, "PBEsol": 6.7}, "in_plane_intensity_km_per_mol": {"PBEsol": 27}}, {"assignment": "C–C stretch of CH₂ on C and Si", "at": "C158", "share_percent": 39, "mixed_with": "rock of CH₃ on C (34%)", "modes": 1, "harmonic_per_cm": {"r²SCAN+rVV10": 1088, "rev-vdW-DF2": 1063, "PBEsol": 1071}, "normal_intensity_km_per_mol": {"r²SCAN+rVV10": 0.9, "rev-vdW-DF2": 0.4, "PBEsol": 0.7}, "in_plane_intensity_km_per_mol": {"PBEsol": 28}, "bond_Å": {"r²SCAN+rVV10": 1.533, "rev-vdW-DF2": 1.537, "PBEsol": 1.528}, "force_constant_eV_per_Å2": 16.8}, {"assignment": "bend of OH on two Al", "at": "O121 O132", "modes": 1, "harmonic_per_cm": {"r²SCAN+rVV10": 1085, "rev-vdW-DF2": 1077, "PBEsol": 1085}, "harmonic_with_D_per_cm": 797}, {"assignment": "C–C stretch of CH₃ on C", "at": "C156", "share_percent": 58, "mixed_with": "C–C stretch of CH₂ on C and Si (16%)", "modes": 1, "harmonic_per_cm": {"r²SCAN+rVV10": 1049, "rev-vdW-DF2": 1024, "PBEsol": 1033}, "harmonic_with_D_per_cm": 863, "normal_intensity_km_per_mol": {"r²SCAN+rVV10": 0.5, "rev-vdW-DF2": 0.3, "PBEsol": 0.4}, "in_plane_intensity_km_per_mol": {"PBEsol": 6.8}, "bond_Å": {"r²SCAN+rVV10": 1.524, "rev-vdW-DF2": 1.53, "PBEsol": 1.522}, "force_constant_eV_per_Å2": 18.4}, {"assignment": "twist of CH₂ on C and Si", "at": "C158", "share_percent": 41, "mixed_with": "rock of CH₃ on C (24%)", "modes": 1, "harmonic_per_cm": {"r²SCAN+rVV10": 1026, "rev-vdW-DF2": 997, "PBEsol": 983}, "harmonic_with_D_per_cm": 754, "normal_intensity_km_per_mol": {"r²SCAN+rVV10": 19, "rev-vdW-DF2": 16, "PBEsol": 32}, "in_plane_intensity_km_per_mol": {"PBEsol": 5.6}}, {"assignment": "Si–O stretch of O on two Al and Si", "at": "O114", "share_percent": 77, "modes": 1, "harmonic_per_cm": {"r²SCAN+rVV10": 971, "rev-vdW-DF2": 936, "PBEsol": 942}, "harmonic_with_D_per_cm": 958, "bond_Å": {"r²SCAN+rVV10": 1.611, "rev-vdW-DF2": 1.624, "PBEsol": 1.621}, "force_constant_eV_per_Å2": 28.6}, {"assignment": "C–C stretch of CH₂ on C and Si", "at": "C158", "share_percent": 30, "mixed_with": "C–C stretch of CH₃ on C (23%); rock of CH₃ on C (22%)", "modes": 1, "harmonic_per_cm": {"r²SCAN+rVV10": 907, "rev-vdW-DF2": 882, "PBEsol": 886}, "bond_Å": {"r²SCAN+rVV10": 1.533, "rev-vdW-DF2": 1.537, "PBEsol": 1.528}, "force_constant_eV_per_Å2": 16.8}, {"assignment": "bend of OH on two Al", "at": "O122 O124", "coupling_percent": 4, "modes": 2, "harmonic_per_cm": {"r²SCAN+rVV10": 878, "rev-vdW-DF2": 860, "PBEsol": 851}, "range_per_cm": [876, 884], "harmonic_with_D_per_cm": 692}, {"assignment": "bend of OH on two Al", "at": "O121 O132", "share_percent": 74, "modes": 1, "harmonic_per_cm": {"r²SCAN+rVV10": 825, "rev-vdW-DF2": 815, "PBEsol": 821}, "harmonic_with_D_per_cm": 666, "normal_intensity_km_per_mol": {"r²SCAN+rVV10": 0.1, "rev-vdW-DF2": 0.5, "PBEsol": 1.6}}, {"assignment": "rock of CH₂ on C and Si", "at": "C158", "share_percent": 27, "mixed_with": "rock of CH₃ on C (25%); rock of CH₂ on two C (18%)", "modes": 1, "harmonic_per_cm": {"r²SCAN+rVV10": 813, "rev-vdW-DF2": 790, "PBEsol": 775}, "normal_intensity_km_per_mol": {"r²SCAN+rVV10": 0.8, "rev-vdW-DF2": 2.5, "PBEsol": 0.1}}, {"assignment": "bend of OH on two Al", "at": "O132", "coupling_percent": 7, "modes": 1, "harmonic_per_cm": {"r²SCAN+rVV10": 785, "rev-vdW-DF2": 781, "PBEsol": 794}}, {"assignment": "rock of CH₂ on C and Si", "at": "C158", "share_percent": 32, "mixed_with": "Si–C stretch of CH₂ on C and Si (28%)", "modes": 1, "harmonic_per_cm": {"r²SCAN+rVV10": 745, "rev-vdW-DF2": 724, "PBEsol": 718}}, {"assignment": "Al–O stretch of OH on two Al", "at": "O124", "share_percent": 42, "coupling_percent": 4, "modes": 2, "harmonic_per_cm": {"r²SCAN+rVV10": 688, "rev-vdW-DF2": 673, "PBEsol": 669}, "range_per_cm": [683, 693], "bond_Å": {"r²SCAN+rVV10": 1.803, "rev-vdW-DF2": 1.814, "PBEsol": 1.813}, "force_constant_eV_per_Å2": 11.6}, {"assignment": "symmetric Si–Cl stretch of Cl on Si", "at": "Cl166 Cl168", "share_percent": 44, "mixed_with": "motion of the slab's own bonds (17%); skeletal bend at Al on six O (17%)", "coupling_percent": 16, "modes": 1, "harmonic_per_cm": {"r²SCAN+rVV10": 437, "rev-vdW-DF2": 421, "PBEsol": 426}, "harmonic_with_D_per_cm": 439, "normal_intensity_km_per_mol": {"r²SCAN+rVV10": 1.6, "rev-vdW-DF2": 5.0, "PBEsol": 0.0}, "bond_Å": {"r²SCAN+rVV10": 2.103, "rev-vdW-DF2": 2.123, "PBEsol": 2.111}, "force_constant_eV_per_Å2": 10.0}], "strongest_left_out_for_their_coupling": ["Al–O stretch of OH on two Al", "antisymmetric Al–O stretch of OH on two Al", "Si–Cl stretch of Cl on Si", "antisymmetric Si–Cl stretch of Cl on Si", "skeletal bend at Al on six O", "bend of OH on two Al"], "positions_Å": "Al100 1.82 5.19 10.14; Al110 2.69 7.81 10.50; O114 1.65 6.73 11.61; O121 0.66 4.34 11.33; O122 -0.28 8.89 11.27; O124 4.26 7.31 11.23; O132 -0.43 1.49 11.38; H141 1.06 3.52 11.60; H142 -0.10 8.99 12.21; H144 4.43 7.39 12.17; H148 0.42 1.95 11.39; Si155 1.64 6.55 13.21; C156 -0.54 3.21 14.62; C157 -0.29 4.67 14.27; C158 1.20 4.97 14.08; H159 0.00 2.92 15.53; H160 -0.21 2.54 13.82; H161 -1.60 3.02 14.80; H162 -0.85 4.95 13.37; H163 -0.68 5.31 15.07; H164 1.72 4.16 13.56; H165 1.69 5.05 15.07; Cl166 3.47 7.07 14.10; Cl168 0.37 7.97 14.10"}, "difference_spectrum": {"about": "r²SCAN+rVV10's harmonic spectrum of the moving groups alone, after the step less before, for a field along the normal, with Gaussian lines 20 cm⁻¹ wide at half height. These are its largest peaks above 1150 cm⁻¹ that come from the bands given, each as the km/mol of one line of the same height. A band that only shifts makes a loss beside a gain, though one of the two can be too low or too weak to be listed. Gases aren't included. Nor are any groups that were held, whose intensities can change by as much or more, as an adsorbate screens or turns them.", "peaks": [{"per_cm": 3865, "mostly": "O–H stretch of OH on two Al"}, {"per_cm": 3809, "mostly": "O–H stretch of OH on two Al"}, {"per_cm": 3781, "mostly": "O–H stretch of hydrogen-bonded OH on two Al"}, {"per_cm": 3752, "mostly": "O–H stretch of hydrogen-bonded OH on two Al"}, {"per_cm": 3085, "mostly": "antisymmetric C–H stretch of CH₂ on two C"}, {"per_cm": 3055, "gain": 11, "mostly": "antisymmetric C–H stretch of CH₃ on C"}, {"per_cm": 3015, "gain": 4.5, "mostly": "symmetric C–H stretch of CH₂ on C and Si"}, {"per_cm": 2985, "gain": 1.7, "mostly": "symmetric C–H stretch of CH₃ on C"}, {"per_cm": 1486, "gain": 8.3, "mostly": "antisymmetric deformation of CH₃ on C"}, {"per_cm": 1439, "gain": 1.3, "mostly": "scissor of CH₂ on C and Si"}, {"per_cm": 1211, "gain": 5.3, "mostly": "wag of CH₂ on C and Si"}], "held_groups": "By PBEsol's forces in fields of ±0.1 V/Å, and with each bond as a local mode, the held bonds' stretches' summed normal intensity goes from 85 to 105 km/mol for 16 O–H."}, "run_times": ["r²SCAN+rVV10 relaxation in VASP, after a rough warm-up in PBEsol, 2 runs (154 to 166 atoms): 1,492 to 2,614 s each on 32 vCPUs (AMD EPYC).", "r²SCAN+rVV10 force constants and dipole derivatives by finite differences in VASP, after a rough warm-up in PBEsol, 10 runs (154 to 166 atoms): 2,465 to 7,223 s each on 32 vCPUs (AMD EPYC, Intel Xeon).", "rev-vdW-DF2 relaxation in VASP, after a rough warm-up in PBEsol, 2 runs (154 to 166 atoms): 1,099 to 1,733 s each on 16 vCPUs (AMD EPYC).", "rev-vdW-DF2 force constants and dipole derivatives by finite differences in VASP, after a rough warm-up in PBEsol, 7 runs (154 to 166 atoms): 1,138 to 7,697 s each on 16 vCPUs (AMD EPYC, Intel Xeon).", "PBEsol relaxation in VASP, after a rough warm-up in PBEsol, 2 runs (154 to 166 atoms): 694 to 1,087 s each on 16 vCPUs (AMD EPYC, Intel Xeon).", "PBEsol force constants and dipole derivatives by finite differences in VASP, after a rough warm-up in PBEsol, 7 runs (154 to 166 atoms): 1,126 to 5,571 s each on 16 vCPUs (AMD EPYC).", "PBEsol Born charges by perturbation theory in VASP, after a rough warm-up in PBEsol, 2 runs (154 to 166 atoms): 3,917 to 4,507 s each on 16 vCPUs (AMD EPYC).", "PBEsol forces in two fields along the normal in VASP, after a rough warm-up in PBEsol, 2 runs (154 to 166 atoms): 464 to 687 s each on 16 vCPUs (AMD EPYC)."]}